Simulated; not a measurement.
{"formula": "ScFe4P2", "space_group": "P4_2/mnm", "property": "vacancy", "of": {"defect": "P vacancy", "charge": 0}, "method": {"name": "r²SCAN supercell, relaxed in a fixed cell", "program": "dft", "known_error": "In 25 pure metals the vacancy's energy was 0.3 eV from the measured one on average and up to 1.1 eV off; no alloy or metallic compound was checked, and of magnetic compounds only two oxides, whose O vacancies were 0.3 and 0.9 eV too high."}, "notes": ["It is in a ferromagnetic supercell of 56 atoms that repeats every 10.1 Å.", "In the compound the chemical potential of P is at most its element's, and wherever it is lower, the vacancy costs less by as much.", "The remaining notes are on the crystal's structure and ground state.", "r²SCAN puts the magnetic metals Cr, Fe and Co too low in energy beside many of their compounds, so one that has been made can seem unstable, most of all where that element is among its competing phases.", "r²SCAN can give a metal moments that are too large, or that the real one lacks, and can choose the wrong order."], "structure": {"cell": {"a": 7.197, "c": 3.529}, "sites": [["Sc", "2a", 0, 0, 0], ["Fe", "8i", 0.1611, 0.5863, 0], ["P", "4f", 0.2914, 0.2914, 0]], "relaxed_in": "r²SCAN", "starting_structure": "a calculated one from the Materials Project"}, "values": {"formation_energy_with_its_atom_put_in_its_element_eV": 3.27, "the_same_with_no_atom_moved_eV": 3.56, "element_as": "black P (space group Cmce; measured enthalpies usually start from red P or else from white P, which lies higher)", "change_of_net_moment_muB": -0.2}, "ground_state": {"method": "r²SCAN", "program": "dft", "energy_above_hull_meV_per_atom": 19, "magnetic_order": "ferromagnetic"}, "notes_on_the_results": {"notes": ["Relaxing moves the nearest atoms: 6 Fe by 0.13 Å inwards on average; 2 Sc by 0.03 Å outwards.", "A learned potential (PET-OMat) gave DFT its first guess, and found no other low minimum by pushing the atoms around this vacancy."]}, "run_times": {"this_property": ["The learned potential PET-OMat, relaxations of a supercell with a vacancy (55 atoms, 1 defect position): 30 s on 16 vCPUs (AMD EPYC).", "r²SCAN relaxation in a fixed cell, 2 runs (3×3×3 k-mesh, spin-polarised, 5 steps): 94 s (56 atoms) and 2.7 min (55 atoms) on 16 vCPUs (Intel Xeon).", "r²SCAN single point, 3 runs (spin-polarised): from 26 s (14 atoms, 768 k-points) to 2.1 min (55 atoms, 192 k-points) on 16 vCPUs, summing to 3.9 min.", "r²SCAN single point (14 atoms, 108 k-points, spin-polarised): 16 s on 4 vCPUs (Intel Xeon).", "Together these used 2.3 vCPU-hours.", "Its runs, timed or not, include those on the perfect crystal, but not any shared ones behind its element's energy."]}}